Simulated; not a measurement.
{"formula": "CaMg2Cu2Ge2", "space_group": "R-3m", "property": "band gap", "method": {"name": "HSE06, without phonons or spin–orbit coupling", "program": "dft", "known_error": "In our tests HSE06 closed several narrow gaps, of up to 0.3 eV, and an optical one of 0.75 eV. A zero can also be false where the real crystal has a lower symmetry."}, "values": {"band_gap_eV": 0.0}, "structure": {"cell": {"a": 4.25, "c": 24.875}, "sites": [["Ca", "3a", 0, 0, 0], ["Mg", "6c", 0, 0, 0.1336], ["Cu", "6c", 0, 0, 0.4206], ["Ge", "6c", 0, 0, 0.2516]], "relaxed_in": "r²SCAN", "starting_structure": "a calculated one from the Alexandria database"}, "ground_state": {"method": "r²SCAN", "program": "dft", "energy_above_hull_meV_per_atom": 28, "band_gap_eV": 0.0, "magnetic_order": "none"}, "run_times": {"this_property": ["HSE06 single point with band energies (7 atoms, 196 k-points, bands at 3 k-points): 34 s on 16 vCPUs (AMD EPYC)."]}}